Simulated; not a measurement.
{"formula": "(NH4)2HPO4", "space_group": "P2_1/c", "property": "Bader charges", "method": {"name": "r²SCAN+rVV10, with Bader's analysis of the density", "program": "our DFT code", "known_error": "In our tests on over 100 crystals, our DFT code's and VASP's mean charges of an element differed by 0.01 e in the median, and by about 0.3 e at most, in perchlorates, where our DFT code's match a calculation with all the electrons."}, "notes": ["Sites are numbered by element in the order of the structure's list, and are given only where an element's atoms differ by 0.05 e or more.", "A Bader charge is not an oxidation state: in a salt it's usually smaller, and in an alloy it also counts how the atoms share the space.", "Our own script averages the atoms' charges, and gives any maximum of the density on a bond between two like atoms of a non-metal or metalloid to those atoms.", "The remaining notes are on the crystal's structure and ground state.", "In a crystal of molecules, the gap in r²SCAN+rVV10 was typically 35 to 45% narrower than by G₀W₀ in our tests."], "structure": {"cell": {"a": 10.642, "b": 6.634, "c": 7.791, "beta": 110.05}, "sites": [["N", "4e", 0.0477, 0.1056, 0.2134], ["N", "4e", 0.3768, 0.109, 0.1518], ["H", "4e", 0.0021, 0.1045, 0.3108], ["H", "4e", 0.0246, 0.6553, 0.4066], ["H", "4e", 0.085, -0.0342, 0.1972], ["H", "4e", 0.1236, 0.2133, 0.2483], ["H", "4e", 0.3259, 0.6308, 0.95], ["H", "4e", 0.3216, 0.0999, 0.0128], ["H", "4e", 0.3326, 0.2148, 0.2099], ["H", "4e", 0.3786, -0.0302, 0.2125], ["H", "4e", 0.4735, 0.1549, 0.1665], ["P", "4e", 0.2526, 0.6019, 0.1844], ["O", "4e", 0.1245, 0.7252, 0.1048], ["O", "4e", 0.2324, 0.0904, 0.7795], ["O", "4e", 0.3011, 0.5233, 0.0245], ["O", "4e", 0.3658, 0.7313, 0.3137]], "relaxed_in": "r²SCAN+rVV10", "starting_structure": "a measured one from the Crystallography Open Database"}, "values": {"mean_charges_e": {"N": -1.24, "H": 0.53, "P": 3.86, "O": -1.53}, "charges_of_unlike_sites_e": {"H1": 0.5, "H2": 0.52, "H3": 0.5, "H4": 0.53, "H5": 0.66, "H6": 0.52, "H7": 0.5, "H8": 0.5, "H9": 0.52, "O1": -1.56, "O2": -1.55, "O3": -1.48, "O4": -1.54}, "mean_basin_volumes_Å3": {"N": 16.5, "H": 2.3, "P": 2.9, "O": 17.4}}, "ground_state": {"method": "r²SCAN+rVV10", "program": "our DFT code", "energy_above_hull_meV_per_atom": 0, "magnetic_order": "none"}, "notes_on_the_results": {"notes": ["The basins leave out 2% of the cell, where the density is under 0.001 electrons per bohr³.", "The remaining notes are on the crystal's structure and ground state.", "Its volume ends 5% smaller than in the measured structure from which it began. The calculation leaves out thermal and zero-point expansion."]}, "run_times": {"this_property": ["Our DFT code, r²SCAN+rVV10 single point with Bader charges (64 atoms, 72 k-points): 35 s on 16 vCPUs (AMD EPYC)."]}}